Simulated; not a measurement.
{"formula": "HgZn(AsO4)(OH)", "space_group": "Pnma", "property": "band gap under pressure", "method": {"name": "r²SCAN, from cells of slightly less and more volume with the shape and atoms relaxed, at 0 K", "program": "dft", "known_error": "In our tests of r²SCAN on nine mostly stiff crystals without moments, the gap's dE/d ln V was on average 1.0 eV from the measured one and its dE/dP 7 meV per GPa, though a soft crystal's error per GPa can be many times that."}, "notes": ["The slopes leave out spin–orbit coupling, which can change them.", "The remaining notes are on the crystal's structure and ground state.", "The gap of an oxide of Zn, Cd, In or tetravalent Sn in r²SCAN is often half the real one."], "values": {"gap_slope_with_pressure_meV_per_GPa": -15.4, "gap_slope_with_log_volume_eV": 1.04, "least_direct_gap_slope_with_log_volume_eV": 1.04, "hydrostatic_bulk_modulus_GPa": 67.4}, "structure": {"cell": {"a": 7.713, "b": 6.267, "c": 8.679}, "sites": [["Hg", "4c", 0.1075, 0.25, 0.3302], ["Zn", "4a", 0, 0, 0], ["H", "4c", 0.2583, 0.25, 0.0519], ["As", "4c", 0.15, 0.25, 0.6858], ["O", "4c", 0.1386, 0.25, 0.0874], ["O", "4c", 0.3351, 0.25, 0.5788], ["O", "4c", 0.4888, 0.25, 0.9517], ["O", "8d", 0.136, 0.024, 0.7913]], "relaxed_in": "r²SCAN", "starting_structure": "a measured one from the Crystallography Open Database"}, "ground_state": {"method": "r²SCAN", "program": "dft", "energy_above_hull_meV_per_atom": 0, "band_gap_eV": 2.13, "band_gap_with_spin_orbit_eV": 2.14, "magnetic_order": "none"}, "notes_on_the_results": {"notes": ["With 2% less and more volume (steps of 0.02 in ln V), and the shape and atoms relaxed, the pressure changes by +1.52 and −1.18 GPa, which is a bulk modulus of 67.4 GPa. Each 1% of volume changes a by 0.57%, b by 0.39% and c by 0.04%.", "The r²SCAN gap changes by −21 meV when squeezed and by +20 meV when stretched, so dE/d ln V is 1.04 eV and dE/dP is −15.4 meV per GPa.", "The gap stays direct, so the least direct gap has nearly the same slope."]}, "run_times": {"this_property": ["r²SCAN relaxation in a fixed cell, 8 runs (36 atoms, 96 k-points): from 21 s (2 steps) to 1.9 min (5 steps) on 16 vCPUs, summing to 6.0 min.", "r²SCAN single point with band energies, 3 runs (36 atoms, 24 k-points, bands at 28 k-points): 18 to 35 s each on 16 vCPUs (Intel Xeon), summing to 74 s.", "Together these used 1.9 vCPU-hours."]}}